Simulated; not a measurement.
{"series": "Adatoms on Co(0001) with Al in a quarter of its top layer", "what_changes": "the adatom", "about": "These values are gathered from the members' own records, and the series may have further members that aren't given here. A pair of members is compared in the methods that have both. The methods disagree on it if two put it in opposite orders, each by more than any stated margin, and it's otherwise too close to tell if one is within that margin. Signs are counted likewise. A percentage is null where the mean size is within the margin. Agreement between methods doesn't show that they're right.", "quantities": [{"quantity": "barrier for hopping, in the easiest direction, in eV", "methods_and_checks": ["Plane-wave PAW in the DFT code. Sites and paths were searched on a learned potential that was corrected to each member's first method, and were converged in every semilocal one, while any hybrid's values are single points. A barrier for hopping is the highest saddle on the lowest route that was found from the adatom's lowest site to a copy of it, less that site's energy. On flat faces, mostly of metals, r²SCAN+rVV10's barriers have a median error of 26% against 87 measurements, which misses our mark of 20%. No strained, capped, alloyed or partly covered metal was among them."], "members": [{"member": "Co", "RPBE": 0.647, "r²SCAN+rVV10": 0.664}, {"member": "Cu", "RPBE": 0.301, "r²SCAN+rVV10": 0.416}, {"member": "Mo", "note": "Its own record lists a doubt.", "RPBE": 1.084, "r²SCAN+rVV10": 0.743}, {"member": "Ru", "RPBE": 0.576, "r²SCAN+rVV10": 0.767}], "agreement": {"margin": 0.02, "r²SCAN+rVV10 against RPBE": {"on_each_member's_sign": {"agree": 4, "disagree": 0}, "on_each_pair's_order": {"agree": 4, "disagree": 2}, "mean_difference": -0.0045, "mean_absolute_difference_as_percent_of_the_mean_size": 25.5, "mean_absolute_difference_in_changes_between_members_as_percent_of_their_mean_size": 70.0}}}, {"quantity": "adsorption energy, in eV", "methods_and_checks": ["Plane-wave PAW in the DFT code. Sites and paths were searched on a learned potential that was corrected to each member's first method, and were converged in every semilocal one, while any hybrid's values are single points. An adsorption energy is from the clean slab and the free atom, and is negative where the atom binds. Against 26 measured adsorption energies of metal atoms, nearly all on metals, r²SCAN+rVV10's median error is 26% (0.53 eV; always guessing the measured median gives 15%), and it binds too strongly in 21. That misses our mark of 10%."], "members": [{"member": "Co", "RPBE": -3.475, "r²SCAN+rVV10": -3.866}, {"member": "Cu", "RPBE": -2.602, "r²SCAN+rVV10": -3.356}, {"member": "Mo", "note": "Its own record lists a doubt.", "RPBE": -3.661, "r²SCAN+rVV10": -3.285}, {"member": "Ru", "RPBE": -4.325, "r²SCAN+rVV10": -4.995}], "agreement": {"margin": 0.02, "r²SCAN+rVV10 against RPBE": {"on_each_member's_sign": {"agree": 4, "disagree": 0}, "on_each_pair's_order": {"agree": 4, "disagree": 2}, "mean_difference": -0.36, "mean_absolute_difference_as_percent_of_the_mean_size": 15.6, "mean_absolute_difference_in_changes_between_members_as_percent_of_their_mean_size": 68.5}}}]}